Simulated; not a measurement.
{"formula": "SrSnS3", "space_group": "Pnma", "property": "Seebeck coefficient against doping and temperature", "of": {"carriers": "electrons"}, "method": {"name": "Boltzmann equation at a constant relaxation time, on r²SCAN's bands with spin–orbit coupling", "program": "The DFT code and BoltzTraP2 26.3.1", "known_error": "In our only tests with gaps over 1 eV in r²SCAN, on three oxides and TiCoSb, whose gaps reach 2.2 eV, it fell short of all 14 measured coefficients, typically by a third. Our checks add no k-points between the lines that a note describes, so a value can occasionally be off by several times what they show, above all where many bands cross near an edge, as in a supercell."}, "notes": ["Each mass is that of one parabolic band with as many electrons and the same conductivity or Seebeck coefficient. Those are of the electrons alone, and count the undoped crystal's own among them.", "The values without an axis are for grains of all orientations side by side.", "While one sign of carrier conducts, the coefficient depends on how the relaxation time changes with energy, and not on its length. The second set of values has scattering in proportion to the density of states, which in doped crystals missed measurements by more, nearly always falling short, and sometimes had the wrong sign.", "The highest power factor is sought among the dopings of 10¹⁷ to 10²¹ per cm³ that give the coefficient the carriers' own sign, and leave the Fermi level within 0.5 eV of the gap.", "Doping only moves the Fermi level in the static crystal's bands, which is crude at 10²¹ per cm³. Phonon drag and polarons are left out, and whether the crystal can be so doped or so heated isn't calculated.", "The remaining notes are on the crystal's structure and ground state.", "The gap in r²SCAN is typically 20 to 30% too narrow, by our tests."], "caution": "Some of these results are doubtful; see the notes after them.", "values": {"net_doping_per_cm3": [1e+18, 1e+19, 1e+20, 1e+21], "seebeck_coefficient_microvolt_per_K": {"300 K": [-526, -329, -151, -35], "600 K": [-616, -418, -226, -69], "900 K": [-600, -465, -270, -96]}, "seebeck_coefficient_with_scattering_by_density_of_states_microvolt_per_K": {"300 K": [-469, -274, -104, -20], "600 K": [-567, -370, -184, -45], "900 K": [-592, -423, -231, -66]}, "seebeck_coefficient_by_axis_microvolt_per_K": {"a": {"300 K": [-517, -321, -137, -50], "600 K": [-602, -404, -212, -93], "900 K": [-439, -465, -276, -135]}, "b": {"300 K": [-533, -337, -160, -32], "600 K": [-624, -426, -233, -63], "900 K": [-624, -468, -272, -87]}, "c": {"300 K": [-503, -306, -125, null], "600 K": [-587, -389, -199, null], "900 K": [-636, -448, -256, -113]}}, "conductivity_over_relaxation_time_1e18_per_ohm_m_s": {"300 K": [0.042, 0.42, 4.0, 31], "600 K": [0.038, 0.38, 3.6, 30], "900 K": [0.038, 0.35, 3.4, 29]}, "conductivity_over_relaxation_time_by_axis_1e18_per_ohm_m_s": {"a": {"300 K": [0.018, 0.18, 1.7, 9.7], "600 K": [0.014, 0.14, 1.4, 10], "900 K": [0.016, 0.13, 1.2, 11]}, "b": {"300 K": [0.086, 0.86, 8.5, 73], "600 K": [0.082, 0.82, 8.1, 70], "900 K": [0.084, 0.77, 7.6, 66]}, "c": {"300 K": [0.023, 0.23, 1.9, 9.0], "600 K": [0.016, 0.16, 1.5, 9.7], "900 K": [0.014, 0.13, 1.3, 10]}}, "undoped_seebeck_coefficient_microvolt_per_K": {"600 K": -202, "900 K": -153}, "undoped_seebeck_coefficient_with_scattering_by_density_of_states_microvolt_per_K": {"600 K": -610, "900 K": -413}, "undoped_seebeck_coefficient_by_axis_microvolt_per_K": {"a": {"600 K": 537, "900 K": 398}, "b": {"600 K": -408, "900 K": -321}, "c": {"600 K": -1000, "900 K": -675}}, "undoped_conductivity_over_relaxation_time_1e18_per_ohm_m_s": {"600 K": 0.00024, "900 K": 0.015}, "undoped_conductivity_over_relaxation_time_by_axis_1e18_per_ohm_m_s": {"a": {"600 K": 0.0002, "900 K": 0.012}, "b": {"600 K": 0.00046, "900 K": 0.028}, "c": {"600 K": 6.6e-05, "900 K": 0.0037}}, "undoped_carriers_of_each_sign_per_cm3": {"600 K": 3900000000000000.0, "900 K": 2.6e+17}, "fermi_level_above_the_conduction_band_bottom_eV": {"300 K": [-0.09, -0.03, 0.05, 0.25], "600 K": [-0.24, -0.12, 0.01, 0.25], "900 K": [-0.41, -0.24, -0.05, 0.23]}, "conductivity_mass_in_electron_masses": {"300 K": [0.66, 0.67, 0.7, 0.92], "600 K": [0.75, 0.75, 0.77, 0.94], "900 K": [0.82, 0.82, 0.83, 0.97]}, "seebeck_mass_in_electron_masses": {"300 K": [1.3, 1.3, 1.3, 1.2], "600 K": [1.3, 1.3, 1.3, 1.2], "900 K": [1.2, 1.2, 1.2, 1.1]}, "highest_power_factor_over_relaxation_time_1e10_W_per_m_K2_s": {"300 K": 9.2, "600 K": 21, "900 K": 33}, "doping_at_that_power_factor_per_cm3": {"300 K": 1e+20, "600 K": 2e+20, "900 K": 4e+20}, "seebeck_coefficient_at_that_power_factor_microvolt_per_K": {"300 K": -136, "600 K": -158, "900 K": -163}, "gap_of_these_bands_eV": 1.12}, "structure": {"cell": {"a": 8.336, "b": 3.888, "c": 14.179}, "sites": [["Sr", "4c", 0.0754, 0.25, 0.1769], ["Sn", "4c", 0.3278, 0.25, 0.9422], ["S", "4c", 0.2039, 0.25, 0.785], ["S", "4c", 0.3472, 0.25, 0.5047], ["S", "4c", 0.4737, 0.25, 0.1043]], "relaxed_in": "r²SCAN", "starting_structure": "a calculated one from the Materials Project"}, "ground_state": {"method": "r²SCAN", "program": "dft", "energy_above_hull_meV_per_atom": 4, "magnetic_order": "none"}, "notes_on_the_results": {"notes": ["The undoped crystal's own electrons and holes change the coefficient by 10 μV/K or more up to 10¹⁸ per cm³ at 900 K, and the second set's often at heavier doping and lower temperature too. Those values hang on the gap, and on giving electrons and holes the same relaxation time. r²SCAN usually makes a gap too narrow. HSE06 gives these bands a gap of 1.61 eV.", "The bands have a gap of 1.12 eV, against a gap of 1.12 eV without spin–orbit coupling.", "The sums count the calculated bands' states within 1.2 eV of the band edges, with BoltzTraP2's limit on the Fermi function's argument (fd._FD_XMAX) set to 60. For the second set, our script finds the mean squared velocity at each energy in bins of 0.005 meV, on up to eight randomly shifted k-meshes.", "BoltzTraP2 interpolated the bands from 765 k-points that symmetry leaves distinct, and misses further points near the edges by about 1 meV. The crystal's lattice planes lie up to 14.2 Å apart, so each k-point near a band edge was put on a line of 16 across the zone, at right angles to those planes. As a check, the sums were repeated with lines of half as many, and with a Fourier series that is smoother from one line to the next, each time with other random shifts. That changes the given tables of Seebeck coefficients and conductivities by 5% or less, with a coefficient's size taken as at least 86 μV/K and at most 500. Any that it changes by over 5%, or doesn't give, is null, as is an axis's coefficient wherever its conductivity is. So is any mass or power factor that rests on one, or itself changes by over 10%, or whose best doping isn't settled.", "The undoped values hang on the gap, and the coefficient above all on the assumption that electrons and holes have the same relaxation time. At 600 K they hold only for a perfect crystal, since a real one's defects can outnumber so few carriers. At 300 K so few carriers cross the gap that they aren't given."]}, "run_times": {"this_property": ["r²SCAN+SOC single point with band energies, 6 runs (20 atoms, 24 k-points): from 40 s (bands at 24 k-points) to 14 min (bands at 169 k-points) on 16 vCPUs, summing to 33 min.", "BoltzTraP2, band interpolation and Boltzmann transport, 3 runs (20 atoms, 16 bands): from 20 s (406 irreducible k-points) to 33 s (765 irreducible k-points) on 4 vCPUs (AMD EPYC), summing to 81 s.", "Together these used 9.0 vCPU-hours."]}}